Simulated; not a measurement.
{"formula": "C14H38N8NiO12", "space_group": "P-1", "property": "refractive index and optical absorption", "method": {"name": "r²SCAN+rVV10 by independent particles, moved to HSE06's gap, without excitons, local fields, phonons or spin–orbit coupling", "program": "dft", "known_error": "We have no test on magnets, and in our tests on 54 other crystals with direct gaps over 1.2 eV, it missed the refractive index measured below the gap by 3% on average."}, "notes": ["The onsets share the error of HSE06's gap. In our tests on 44 magnetic insulators of 3d metals, HSE06 missed the measured gap, mostly an edge of absorption, by 0.7 eV on average, and was usually too wide.", "Coordinates of k are in the reciprocal axes of the conventional cell.", "The remaining notes are on the crystal's structure and ground state.", "Without a U, the gap in r²SCAN+rVV10 of a compound with moments on an open d shell can be several times too narrow.", "r²SCAN+rVV10 can choose the wrong magnetic order, or give one to a crystal that really has none."], "caution": "Some of these results are doubtful; see the notes after them.", "values": {"refractive_index_at_long_wavelengths": 1.65, "electronic_permittivity": 2.72, "refractive_index_at_589_nm": 1.68, "refractive_index_at_589_nm_by_polarisation": {"at 17° from a": 1.53, "at 42° from c": 1.71, "at 48° from c": 1.78}, "birefringence_at_long_wavelengths": 0.216, "birefringence_at_589_nm": 0.248, "abbe_number": 28, "onset_of_direct_absorption_at_1_per_μm_eV": 3.93, "onset_above_band_gap_eV": 0.94, "onset_of_direct_absorption_at_10_per_μm_eV": 4.16, "direct_absorption_at_589_nm_per_μm": 0, "efficiency_of_an_ideal_solar_cell_0.5_μm_thick_by_direct_absorption_percent": 0.8}, "structure": {"cell": {"a": 6.573, "b": 8.609, "c": 10.745, "alpha": 82.31, "beta": 80.18, "gamma": 76.98}, "sites": [["N", "2i", 0.0647, 0.7548, 0.0551], ["N", "2i", 0.1312, 0.0397, 0.1537], ["N", "2i", 0.2819, 0.9602, 0.8744], ["N", "2i", 0.311, 0.3749, 0.1722], ["H", "2i", -0.0013, 0.8721, 0.666], ["H", "2i", 0.0759, 0.7475, 0.8015], ["H", "2i", 0.142, 0.6433, 0.3311], ["H", "2i", 0.102, 0.5752, 0.6341], ["H", "2i", 0.1429, 0.2346, 0.5225], ["H", "2i", 0.1917, 0.7848, 0.3941], ["H", "2i", 0.1942, 0.9329, 0.1996], ["H", "2i", 0.2022, 0.0641, 0.6979], ["H", "2i", 0.2482, 0.1027, 0.1283], ["H", "2i", 0.246, 0.3037, 0.7353], ["H", "2i", 0.2752, 0.292, 0.3943], ["H", "2i", 0.3168, 0.4755, 0.5322], ["H", "2i", 0.3265, 1.0047, 0.4288], ["H", "2i", 0.3562, 0.0528, 0.8705], ["H", "2i", 0.3697, 0.873, 0.6918], ["H", "2i", 0.3817, 0.8601, 0.9069], ["H", "2i", 0.3532, 0.6263, 0.618], ["H", "2i", 0.4933, 0.8491, 0.4562], ["H", "2i", 0.4997, 0.3489, 0.7167], ["Ni", "1a", 0, 0, 0], ["C", "2i", 0.0421, 0.8716, 0.7601], ["C", "2i", 0.1561, 0.6227, 0.0591], ["C", "2i", 0.2353, 0.9446, 0.7477], ["C", "2i", 0.2648, 0.4612, 0.0645], ["C", "2i", 0.2717, 0.5279, 0.6223], ["C", "2i", 0.3319, 0.3791, 0.9485], ["C", "2i", 0.3313, 0.4006, 0.7274], ["O", "2i", 0.0783, 0.742, 0.37], ["O", "2i", 0.257, 0.4429, 0.2746], ["O", "2i", 0.2773, 0.2057, 0.4651], ["O", "2i", 0.2741, 0.474, 0.8465], ["O", "2i", 0.3694, 0.8915, 0.4132], ["O", "2i", 0.4299, 0.2409, 0.9457]], "relaxed_in": "r²SCAN+rVV10", "starting_structure": "a measured one from the Crystallography Open Database"}, "ground_state": {"method": "r²SCAN+rVV10", "program": "dft", "energy_above_hull_meV_per_atom": 184, "magnetic_order": "ferromagnetic", "kind_of_order_is_decided_in_this_method": false}, "notes_on_the_results": {"notes": ["Every transition is moved up by 1.55 eV, which makes the least direct gap 2.99 eV, as in HSE06. That is also its band gap.", "The transition across r²SCAN+rVV10's least direct gap, at the zone-boundary point k = (0, 0.5, 0.5), is forbidden or nearly so: its Kane energy 2|p|²/m is under 0.01 eV. The first transition at that point whose mean Kane energy is 1 eV or more lies 2.29 eV higher.", "Direct absorption that is under 1 per μm, but can still matter in a thick piece, begins at the least direct gap of 2.99 eV.", "Some polarisation reaches 1 per μm at 3.02 eV, and each has done so by 4.21 eV. But they don't all reach it at once until 5.87 eV.", "Up to 10 eV, the mean ε₂, smoothed by 0.1 eV, has 6 peaks, of which the lowest in energy and the most prominent are 0.71 at 4.2 eV, 1.9 at 4.9 eV, 1.6 at 7.1 eV and 1.5 at 8.2 eV.", "Sunlight (AM1.5G) offers 1.9 mA/cm² above the band gap of 2.99 eV, of which a film 500 nm thick on a mirror, with no reflection at its front, absorbs 0.3. With only the radiative loss of a perfect absorber with that gap, a film's efficiency would be 0.8%. That is as uncertain as the absorption near the edge.", "The shift exceeds the gap that it corrects, so the strength of the absorption near the edge is uncertain. Where that absorption is strong, the index is uncertain too, even at long wavelengths. In a magnet one shift for all transitions is crude, and those within an ion's own shell, which colour many such crystals, are missing.", "The remaining notes are on the crystal's structure and ground state.", "Its volume ends 7% smaller than in the measured structure from which it began. The calculation leaves out thermal and zero-point expansion.", "The magnetic order is undecided, since the lowest states are too close to rank with confidence."]}, "run_times": {"this_property": ["HSE06 single point with band energies (73 atoms, 18 k-points, bands at 9 k-points, spin-polarised): 1.7 min on 32 vCPUs (Intel Xeon).", "r²SCAN+rVV10 single point with independent-particle optics (73 atoms, 72 k-points, 274 bands, k·p interpolation between the k-points, spin-polarised): 3.9 min on 16 vCPUs (Intel Xeon).", "r²SCAN+rVV10 single point with independent-particle optics (73 atoms, 72 k-points, 1 k-point for the optics, 90 empty bands, spin-polarised): 4.2 min on 16 vCPUs (Intel Xeon).", "Together these used 3.1 vCPU-hours."]}}